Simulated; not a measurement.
{"formula": "InHfRuO6", "space_group": "P4_2nm", "property": "Mössbauer parameters", "of": {"nucleus": "99Ru"}, "method": {"name": "r²SCAN", "program": "dft", "known_error": "In our tests its isomer shifts missed 11 measured ones by 0.06 mm/s on average, of a range of 1.9."}, "notes": ["The parameters are for atoms at rest. Velocities are for the γ ray of 89.4 keV. The coupling is eQVzz, for the excited level's tabulated quadrupole moment Q of +231 mb (Stone, IAEA, INDC(NDS)-0833, 2021).", "The hyperfine field rests on the calculated magnetic order, leaves out its orbital and dipolar parts, which can be as large, and isn't given as a value. In our tests on two oxides, with parallel spins, it was 0.9 and 2.9 times the measured one.", "The isomer shift is against Ru metal, from the density at the nucleus by a straight line that is fitted to the measured shifts of 11 sites. Four of those are complex ions, which we calculated in salts of our own choice. We haven't compared this nucleus's calculated couplings with measured ones.", "Spin–orbit coupling is left out, which can move the gradients at and beside In and Hf. In our tests it moved some heavy elements' by next to nothing, and Bi's in Bi₂Se₃ by over half.", "The gradients are those of the magnetic state, whose order, uneven filling of the orbitals or slight distortion can give a site a gradient or an asymmetry that the structure's symmetry forbids.", "The gradient at Ru depends on how its open d shell is filled, which spin–orbit coupling, left out here, can change. In our tests on four salts of Fe with nearly degenerate d orbitals, the splittings were mostly 1.6 to 3 times too large.", "Where the asymmetry is near 1, the signs and Vzz's axis say little.", "The remaining notes are on the crystal's structure and ground state.", "The magnetic orders were compared without spin–orbit coupling, which is strong on Ru, and can change which is lowest.", "r²SCAN can choose the wrong magnetic order, or give one to a crystal that really has none."], "caution": "The crystal's structure or ground state is in some doubt; see the notes after the results.", "structure": {"cell": {"a": 4.781, "c": 9.498}, "sites": [["In", "2a", 0, 0, 0], ["Hf", "2a", 0, 0, 0.3314], ["Ru", "2a", 0, 0, 0.6657], ["O", "4c", 0.1851, 0.1851, 0.5073], ["O", "4c", 0.1933, 0.1933, 0.8178], ["O", "4c", 0.2111, 0.2111, 0.1726]], "relaxed_in": "r²SCAN", "starting_structure": "a calculated one from the Alexandria database"}, "values": {"sites": {"Ru": {"isomer_shift_mm_per_s": 0.05, "quadrupole_coupling_mm_per_s": 0.18, "Vzz_1e21_V_per_m2": 2.27, "asymmetry": 0.99, "contact_hyperfine_field_T": null}}}, "ground_state": {"method": "r²SCAN", "program": "dft", "energy_above_hull_meV_per_atom": 42, "magnetic_order": "antiferromagnetic"}, "notes_on_the_results": {"notes": ["At Ru the asymmetry is so near 1 that the quadrupole coupling and Vzz have no sign.", "At Ru the calculation gives a contact hyperfine field of size 48.4 T.", "By Löwdin's projections, Ru's d orbitals hold 5.87 electrons, and dxy + dx²−y² − (dxz + dyz)/2 − dz² is −0.07, with z along the axis of Vzz. These counts move charge from anions to cations, so they compare only between sites with like neighbours, and to about 0.03 electron. A positive imbalance makes Vzz more positive, but uneven p orbitals, which aren't counted, often outweigh it.", "The remaining notes are on the crystal's structure and ground state.", "Without a U, the gap in r²SCAN of a compound with moments on an open d shell can be several times too narrow."]}, "run_times": {"this_property": ["r²SCAN single point with electric field gradients (36 atoms, 100 k-points, spin-polarised): 35 s on 16 vCPUs (AMD EPYC).", "r²SCAN single point (36 atoms, 100 k-points, spin-polarised): 48 s on 16 vCPUs (AMD EPYC).", "Together these used 22 vCPU-minutes."]}}